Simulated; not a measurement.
{"formula": "Ag2Sc2SnS6", "space_group": "C2/m", "property": "elastic stiffness", "method": {"name": "r²SCAN, from the stresses under strains of about 1% with the atoms relaxed, at 0 K", "program": "dft", "known_error": "In our tests of r²SCAN on semiconductors and insulators without moments, the bulk modulus was typically 6% from the measured one (167 crystals), and the shear modulus 4%, mostly too high (57)."}, "notes": ["The constants are the independent ones, in Voigt's notation, with x along a and y in the plane of a and b.", "The first three moduli are a polycrystal's, as Hill's means of Reuss's and Voigt's bounds, and they give the sound speeds and the Debye temperature. The hydrostatic bulk modulus is a single crystal's, in the limit of zero pressure. The minimum conductivity is Cahill's estimate of what vibrations alone would carry in the same solid fully disordered, at high temperature, and isn't the crystal's.", "An elastically stable crystal can still have unstable vibrations.", "The values leave out spin–orbit coupling.", "The remaining notes are on the crystal's structure and ground state.", "r²SCAN puts Cu's and Ag's filled d levels too high, so such a compound's gap is typically 0.6 to 1.1 eV too narrow, and can close."], "caution": "Some of these results are doubtful; see the notes after them.", "structure": {"cell": {"a": 6.446, "b": 11.225, "c": 6.67, "beta": 102.64}, "sites": [["Ag", "4g", 0, 0.1522, 0], ["Sc", "4h", 0, 0.3336, 0.5], ["Sn", "2c", 0, 0, 0.5], ["S", "4i", 0.2766, 0, 0.2798], ["S", "8j", 0.2142, 0.1662, 0.7221]], "relaxed_in": "r²SCAN", "starting_structure": "a calculated one from the Alexandria database"}, "values": {"bulk_modulus_GPa": 36.7, "shear_modulus_GPa": 15.8, "young_modulus_GPa": 41.4, "poisson_ratio": 0.31, "elastically_stable": true, "elastic_constants_GPa": {"C11": 123, "C12": 40.4, "C13": 42.8, "C22": 108, "C23": 28.0, "C33": 77.2, "C44": 10.3, "C55": 10.7, "C66": 38.4, "C15": -14.5, "C25": -6.6, "C35": -25.8, "C46": -0.4}, "density_g_per_cm3": 4.35, "hydrostatic_bulk_modulus_GPa": 14.6, "bulk_modulus_bounds_GPa": [14.6, 58.9], "shear_modulus_bounds_GPa": [6.6, 25.0], "universal_anisotropy_index": 17, "bulk_over_shear_modulus": 2.33, "young_moduli_along_x_y_z_GPa": [92.0, 87.4, 13.4], "linear_compressibilities_along_x_y_z_per_TPa": [4.62, 0.83, 63.6], "longitudinal_sound_speed_km_per_s": 3.64, "transverse_sound_speed_km_per_s": 1.9, "mean_sound_speed_km_per_s": 2.13, "debye_temperature_K": 228, "minimum_lattice_thermal_conductivity_W_per_m_K": 0.54}, "ground_state": {"method": "r²SCAN", "program": "dft", "energy_above_hull_meV_per_atom": 34, "magnetic_order": "none"}, "notes_on_the_results": {"notes": ["The crystal is so anisotropic that its polycrystal's moduli are only a rough guide."]}, "run_times": {"this_property": ["r²SCAN relaxation in a fixed cell for the elastic constants, 9 runs (11 atoms, 240 k-points): from 11 s (2 steps) to 49 s (5 steps) on 16 vCPUs (AMD EPYC), summing to 3.7 min.", "r²SCAN single point for the elastic constants (11 atoms, 240 k-points): 9 s on 16 vCPUs (AMD EPYC).", "Together these used 62 vCPU-minutes."]}}